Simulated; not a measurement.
{"formula": "Tl2PbPuCl8", "space_group": "P2/m", "property": "magnetic ground state among collinear orders", "method": {"name": "r²SCAN+rVV10", "program": "dft", "known_error": "On compounds of Ce, Yb and the actinides in our tests, it told rightly whether a magnet has a net moment or is an antiferromagnet in 29 of 41, and gave moments to 30 of 43 that have no magnetic order."}, "notes": ["The moments are spins alone, and a site's is that within a sphere whose radius is about 0.4 of its atom's shortest bond.", "The values with spin–orbit coupling rest on a further run, with no atom moved and the spins started along c. All the others leave it out. A small change in an actinide's spin doesn't show that the coupling matters little.", "A partly filled 5f shell has several states in r²SCAN, and a calculation can end in one that is up to 0.1 eV per atom above the lowest, with another gap and another ranking of the magnetic orders.", "The moments on plutonium are the spins alone, without the orbital moment, which opposes the spin and is usually as large or larger. The real moments on plutonium, and their order, may be quite different, or they may vanish.", "r²SCAN puts the filled 5f levels of plutonium too high and the empty ones too low, so the real gap may be much wider than r²SCAN's, as it was by 1.5 to 2 eV in our tests of three dioxides."], "caution": "Some of these results are doubtful; see the notes after them.", "structure": {"cell": {"a": 7.612, "b": 8.791, "c": 5.682, "beta": 102.16}, "sites": [["Tl", "2i", 0, 0.2461, 0], ["Pb", "1g", 0.5, 0, 0.5], ["Pu", "1h", 0.5, 0.5, 0.5], ["Cl", "2m", 0.2772, 0, 0.0335], ["Cl", "2n", 0.3026, 0.5, 0.0753], ["Cl", "4o", 0.2804, 0.2769, 0.5645]], "relaxed_in": "r²SCAN+rVV10", "starting_structure": "a calculated one from the Alexandria database"}, "values": {"magnetic_order": "ferromagnetic", "kind_of_order_is_decided_in_this_method": false, "net_moment_μB_per_formula_unit": 4.0, "magnetisation_T": 0.13, "site_moments_μB": {"Pu": 3.86}, "with_spin_orbit": {"sizes_of_spin_moments_μB": {"Pu": 3.67}, "net_spin_moment_μB_per_formula_unit": 3.86}, "without_it_on_the_same_k_points": {"sizes_of_spin_moments_μB": {"Pu": 3.86}, "net_spin_moment_μB_per_formula_unit": 4.0}, "list_of_orders": [{"order": "spins opposed in all of the Pu–Pu pairs at 5.68 Å, all at 7.61 Å and all at 8.79 Å", "energy_meV_per_magnetic_atom": -0.1}, {"order": "spins opposed in all of the Pu–Pu pairs at 5.68 Å, all at 7.61 Å and none at 8.79 Å", "energy_meV_per_magnetic_atom": -0.1}, {"order": "spins opposed in none of the Pu–Pu pairs at 5.68 Å, none at 7.61 Å and all at 8.79 Å", "energy_meV_per_magnetic_atom": 0.0}, {"order": "parallel spins", "energy_meV_per_magnetic_atom": 0}]}, "ground_state": {"method": "r²SCAN+rVV10", "program": "dft", "energy_above_hull_meV_per_atom": 81}, "notes_on_the_results": {"notes": ["A run with spin–orbit coupling can settle in several states, so it was started both afresh and from the saved density of a run without the coupling. The start from the density gives the values with the coupling, since it ended 69 meV per Pu atom below the fresh start, which had a gap of 0.76 eV. These starts can't rule out a still lower state. Each run that read the density was on the DFT code, and its time includes a repeat of the run that saved it.", "By their coarse meshes of k-points, the list's energies can be several meV off.", "The lowest orders that were compared lie within 1 meV per magnetic atom of each other, so in this method the crystal would order only below about 10 K, if at all, unless other pairs of spins couple more strongly.", "The crystal's relaxation moved far from the starting structure.", "The magnetic order is undecided, since the lowest states are too close to rank with confidence. One of them has opposed spins and no net moment, and the values are for another.", "No state is clearly lower than this one, of those found from 12 collinear starts. The list's distances and energies, per Pu, are from rougher runs with fewer k-points, on the structure relaxed from parallel spins. With the full k-points, and relaxed only where that promised a gain, the best other state lies 0.1 meV per Pu lower. That is so slight that parallel spins are shown by convention. The gap depends on the order: in r²SCAN+rVV10 and on the same k-points, another state, with opposed spins and no net moment, has a gap that is 0.10 eV wider. The list leaves out further states, from +0.1 up."]}}